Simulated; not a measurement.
{"series": "the bonds between two cations or two anions in one stack, in a stack of Al₂O₃ on As-terminated GaAs(001)", "what_changes": "its site", "about": "These values are gathered from the members' own records, and the series may have further members that aren't given here. A pair of members is compared in the methods that have both. The methods disagree on it if two put it in opposite orders, each by more than any stated margin, and it's otherwise too close to tell if one is within that margin. Signs are counted likewise. A percentage is null where the mean size is within the margin. Agreement between methods doesn't show that they're right.", "quantities": [{"quantity": "the level 0/−1, in eV over the valence edge of GaAs", "methods_and_checks": ["Plane-wave PAW DFT, with waves that fade out about a cutoff of 510 eV and end at 561, the one k-point (¼, ¼, ¼) and 0.01 eV of Gaussian smearing. The meta-GGA r²SCAN and the screened hybrid HSE06 each relaxed all the atoms, at a fixed lattice. Each cell is a periodic stack of 200 to 350 atoms or so, and a charge's images are corrected for in a model of layered dielectrics. Each charge has the lowest form that a search found near that site with the charge kept at the defect. Where a level lies outside the stack's gap, one of its charges is only metastable, and may lie several eV over a form that gives its carrier to the bands. A layer's band edges are calculated apart, in the same functional on a k-mesh, and lined up by the potential at its inner atoms. They are the bulk material's, and lack a thin layer's confinement, though a monolayer's are those of the lone sheet. A crystal's have r²SCAN's shift from spin–orbit coupling, which nothing else has, and a glass's lie in the tails of its bands. Against 10 measured levels of dangling bonds at Si and SiC under SiO₂, HSE06 was 0.58 eV off on average (28% of the gap). That failed our check, as it did no better between like cases than predicting no change. On Si its +1/0 levels were on average 0.31 eV too low (28%), and its 0/−1 levels 0.13 eV too high (12%). On SiC those of a C adatom over a second-layer C, which may not be the measured centre, were 2.01 eV too high (62%). Against 46 measured levels of main-group defects in bulk crystals, placed in the middle of such stacks' channels, HSE06 gave a value for 43, and was 0.13 eV off on average (7% of the gap). That missed our marks, but beat predicting no change between like cases. Against 24 measured levels of transition metals placed likewise, HSE06 was 0.18 eV off on average (13% of the gap). That passed our check. Against 9 measured levels in insulators, which are less surely assigned, HSE06 gave a value for 7, and was 0.54 eV off on average (8% of the insulator's calculated gap), mostly too low. That missed our marks, but beat predicting no change between like cases. Against 36 measured valence offsets at insulators, HSE06 was 0.73 eV off on average (36% of their size), mostly too low. That missed our marks, but beat predicting no change between like cases. HSE06's isotropic hyperfine couplings were a median of 22% from 9 measured ones. That missed our marks, but beat predicting no change between like cases. On Al₂O₃ on As-terminated GaAs(001): Its faces' As was allowed to bond to the film's metal but not to O, which sets a large dipole. Eight As atoms there are threefold. In HSE06 the film's bands, and probably its defects' levels with them, lie 1.0 eV lower against the channel than on a cation-terminated (001) face, and the barrier for electrons is 0.4 eV in place of 1.4. Measured barriers are nearer the latter."], "members": [{"member": "one of the stack's own As–As bonds, 1.0 Å into the GaAs from interface 1, the upper As-terminated (001) face of GaAs under Al₂O₃ (at As97)", "HSE06": 1.52, "HISS": 1.72, "TASK": 1.45, "r²SCAN": 1.24}, {"member": "one of the stack's own As–As bonds, 1.5 Å into the GaAs from interface 2, the lower As-terminated (001) face of GaAs under Al₂O₃ (at As4)", "note": "In r²SCAN charge 0 lies 0.99 eV lower, by its relaxation alone, once the clean stack itself has rebonded, which isn't counted here. In a cell of twice the area, charge −1 didn't stay at the defect or gave no result, so it may be bound only by the small cell.", "HSE06": 1.28, "HISS": 1.5, "TASK": 1.29, "r²SCAN": 0.97}], "agreement": {"margin": 0.05, "HISS against HSE06": {"on_each_member's_sign": {"agree": 2, "disagree": 0}, "on_each_pair's_order": {"agree": 1, "disagree": 0}, "mean_difference": 0.21, "mean_absolute_difference_as_percent_of_the_mean_size": 15.0, "mean_absolute_difference_in_changes_between_members_as_percent_of_their_mean_size": 8.3}, "TASK against HSE06": {"on_each_member's_sign": {"agree": 2, "disagree": 0}, "on_each_pair's_order": {"agree": 1, "disagree": 0}, "mean_difference": -0.03, "mean_absolute_difference_as_percent_of_the_mean_size": 2.9, "mean_absolute_difference_in_changes_between_members_as_percent_of_their_mean_size": 33.3}, "r²SCAN against HSE06": {"on_each_member's_sign": {"agree": 2, "disagree": 0}, "on_each_pair's_order": {"agree": 1, "disagree": 0}, "mean_difference": -0.295, "mean_absolute_difference_as_percent_of_the_mean_size": 21.1, "mean_absolute_difference_in_changes_between_members_as_percent_of_their_mean_size": 12.5}}}, {"quantity": "the formation energy of charge −1, in eV, with atoms exchanged with their elements and the Fermi level at the valence edge of GaAs", "methods_and_checks": ["Plane-wave PAW DFT, with waves that fade out about a cutoff of 510 eV and end at 561, the one k-point (¼, ¼, ¼) and 0.01 eV of Gaussian smearing. The meta-GGA r²SCAN and the screened hybrid HSE06 each relaxed all the atoms, at a fixed lattice. Each cell is a periodic stack of 200 to 350 atoms or so, and a charge's images are corrected for in a model of layered dielectrics. Each charge has the lowest form that a search found near that site with the charge kept at the defect. Where a level lies outside the stack's gap, one of its charges is only metastable, and may lie several eV over a form that gives its carrier to the bands. A layer's band edges are calculated apart, in the same functional on a k-mesh, and lined up by the potential at its inner atoms. They are the bulk material's, and lack a thin layer's confinement, though a monolayer's are those of the lone sheet. A crystal's have r²SCAN's shift from spin–orbit coupling, which nothing else has, and a glass's lie in the tails of its bands. Against 10 measured levels of dangling bonds at Si and SiC under SiO₂, HSE06 was 0.58 eV off on average (28% of the gap). That failed our check, as it did no better between like cases than predicting no change. On Si its +1/0 levels were on average 0.31 eV too low (28%), and its 0/−1 levels 0.13 eV too high (12%). On SiC those of a C adatom over a second-layer C, which may not be the measured centre, were 2.01 eV too high (62%). Against 46 measured levels of main-group defects in bulk crystals, placed in the middle of such stacks' channels, HSE06 gave a value for 43, and was 0.13 eV off on average (7% of the gap). That missed our marks, but beat predicting no change between like cases. Against 24 measured levels of transition metals placed likewise, HSE06 was 0.18 eV off on average (13% of the gap). That passed our check. Against 9 measured levels in insulators, which are less surely assigned, HSE06 gave a value for 7, and was 0.54 eV off on average (8% of the insulator's calculated gap), mostly too low. That missed our marks, but beat predicting no change between like cases. Against 36 measured valence offsets at insulators, HSE06 was 0.73 eV off on average (36% of their size), mostly too low. That missed our marks, but beat predicting no change between like cases. HSE06's isotropic hyperfine couplings were a median of 22% from 9 measured ones. That missed our marks, but beat predicting no change between like cases. On Al₂O₃ on As-terminated GaAs(001): Its faces' As was allowed to bond to the film's metal but not to O, which sets a large dipole. Eight As atoms there are threefold. In HSE06 the film's bands, and probably its defects' levels with them, lie 1.0 eV lower against the channel than on a cation-terminated (001) face, and the barrier for electrons is 0.4 eV in place of 1.4. Measured barriers are nearer the latter."], "members": [{"member": "one of the stack's own As–As bonds, 1.0 Å into the GaAs from interface 1, the upper As-terminated (001) face of GaAs under Al₂O₃ (at As97)", "HSE06": 1.53, "HISS": 1.7, "r²SCAN": 1.21}, {"member": "one of the stack's own As–As bonds, 1.5 Å into the GaAs from interface 2, the lower As-terminated (001) face of GaAs under Al₂O₃ (at As4)", "note": "In r²SCAN charge 0 lies 0.99 eV lower, by its relaxation alone, once the clean stack itself has rebonded, which isn't counted here. In a cell of twice the area, charge −1 didn't stay at the defect or gave no result, so it may be bound only by the small cell.", "HSE06": 1.28, "HISS": 1.51, "r²SCAN": 0.97}], "agreement": {"margin": 0.05, "all methods": {"on_each_member's_sign": {"agree": 2, "disagree": 0}, "on_each_pair's_order": {"agree": 1, "disagree": 0}}, "HISS against HSE06": {"on_each_member's_sign": {"agree": 2, "disagree": 0}, "on_each_pair's_order": {"agree": 1, "disagree": 0}, "mean_difference": 0.2, "mean_absolute_difference_as_percent_of_the_mean_size": 14.2, "mean_absolute_difference_in_changes_between_members_as_percent_of_their_mean_size": 24.0}, "r²SCAN against HSE06": {"on_each_member's_sign": {"agree": 2, "disagree": 0}, "on_each_pair's_order": {"agree": 1, "disagree": 0}, "mean_difference": -0.315, "mean_absolute_difference_as_percent_of_the_mean_size": 22.4, "mean_absolute_difference_in_changes_between_members_as_percent_of_their_mean_size": 4.0}}}]}